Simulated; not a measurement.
{"formula": "Cs2SbBr5", "space_group": "I4mm", "property": "orbital make-up of the electronic states", "method": {"name": "r²SCAN+rVV10, with Löwdin's projections of the states", "program": "our DFT code", "known_error": "In our tests on 61 crystals, our DFT code and VASP agreed within 0.05 eV on a centre and 1 point on a share nine times in ten, but another choice of orbitals often changes a share by 10 to 60% of itself, and typically moves a centre by 0.1 eV, or by 0.3 for an early metal's d and 0.7 for a metal's p."}, "notes": ["Our DFT code projects the states on free atoms' orbitals, made orthogonal by Löwdin's method, and our own script averages over energy, so counts and shares are approximate.", "A shell's centre is the mean energy of the middle 80% of its filled states, over all its element's atoms, and its marks are the means around their 10% and 90% points. Its count includes its share of the bonds, so a formally empty shell has one too.", "Energies are from the valence-band top, and states are counted down to −17 eV. A shell may have gaps between its marks, so its centre is a mean and needn't be a level. Weight in a distant band can pull a mark far out, and the centre too.", "The shares of the highest filled and the lowest empty state are means over any states that are degenerate with them. Those within 0.3 eV can differ, since a flatter band nearby can outweigh that state.", "The rest of the states lies in shells that aren't named, such as most elements' outer s, or in no orbital, as between the atoms. Most metals' empty p shells aren't projected on, so their neighbours' counts and shares take in part of that weight.", "The empty d shell of Cs isn't projected on, so the other atoms' shares take in part of that weight.", "These states are calculated without spin–orbit coupling, which would split Br 4p, Cs 5p and Sb 5p.", "The remaining notes are on the crystal's structure and ground state.", "The gap of a halide in r²SCAN+rVV10 is typically 25 to 35% too narrow, by our tests."], "structure": {"cell": {"a": 8.024, "c": 9.721}, "sites": [["Cs", "4b", 0, 0.5, 0], ["Sb", "2a", 0, 0, 0.2574], ["Br", "2a", 0, 0, 0.9972], ["Br", "8c", 0.2459, 0.2459, 0.2488]], "relaxed_in": "r²SCAN+rVV10", "starting_structure": "a calculated one from the Alexandria database"}, "values": {"filled_shells": {"Cs 5p": {"electrons_per_atom": 6.0, "centre_eV": -7.08, "lower_mark_eV": -7.2, "upper_mark_eV": -7.0}, "Sb 5s": {"electrons_per_atom": 1.9, "centre_eV": -7.66, "lower_mark_eV": -11.8, "upper_mark_eV": -0.6}, "Sb 5p": {"electrons_per_atom": 2.3, "centre_eV": null, "lower_mark_eV": null, "upper_mark_eV": -2.1}, "Br 4p": {"electrons_per_atom": 5.5, "centre_eV": -1.67, "lower_mark_eV": -3.6, "upper_mark_eV": -0.7}}, "shares_within_0.3_eV_of_the_valence_band_top_percent": {"Br 4p": 77, "Sb 5s": 15, "Sb 5p": 7, "the rest": 1}, "shares_within_0.3_eV_of_the_conduction_band_bottom_percent": {"Sb 5p": 54, "Br 4p": 28, "Sb 5s": 4, "the rest": 15}, "shares_of_the_highest_filled_state_percent": {"Br 4p": 77, "Sb 5s": 15, "Sb 5p": 7, "the rest": 1}, "shares_of_the_lowest_empty_state_percent": {"Sb 5p": 54, "Br 4p": 27, "Sb 5s": 4, "the rest": 15}}, "ground_state": {"method": "r²SCAN+rVV10", "program": "our DFT code", "energy_above_hull_meV_per_atom": 27, "magnetic_order": "none"}, "notes_on_the_results": {"notes": ["Part of Sb 5p lies far down, among the s bands, which pull its lower mark down to −12.0 eV, and can pull its centre too, which comes out at −4.09 eV, so neither is given as a value.", "The highest energy at which Cs 5p holds most of the states is −6.91 eV, and the next band begins 3.05 eV above that."]}, "run_times": {"this_property": ["Our DFT code, r²SCAN+rVV10 single point with density of states (8 atoms, 5×5×5 k-mesh, 10×10×10 k-mesh for the density of states): 29 s on 16 vCPUs (Intel Xeon)."]}}